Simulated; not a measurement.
{"formula": "Rb2TlNiF6", "space_group": "R-3", "property": "effective masses", "method": {"name": "r²SCAN+U without spin–orbit coupling or phonons, as the bare bands' conductivity masses, averaged over each edge's carriers at 300 K", "program": "The DFT code and BoltzTraP2 26.3.1", "known_error": "We have no test on magnets, whose masses depend strongly on the functional and the U."}, "notes": ["A carrier's mass is the harmonic mean over directions.", "The distance to the next band is the least at one k-point, among the states within 0.1 eV of the edge.", "The moments are held in their order, which a real crystal may have lost at 300 K. Another order, even of nearly the same energy, can halve or double a heavy mass.", "Values are capped at 50 mₑ. A heavier mass is only rough, and the interpolation's noise can make it far too light.", "These masses can depend strongly on the U, and with the same U two codes differed by a quarter in one of our tests. Real carriers in such a crystal may hop as small polarons, which are left out.", "The remaining notes are on the crystal's structure and ground state.", "In our tests on five chlorides and bromides, the gap in r²SCAN with a U was up to 1.5 eV too narrow. We have tested no fluoride, whose gap may be several eV too narrow.", "r²SCAN+U can choose the wrong magnetic order, or give one to a crystal that really has none."], "caution": "Some of these results are doubtful; see the notes after them.", "structure": {"cell": {"a": 6.148, "c": 30.96}, "sites": [["Rb", "6c", 0, 0, 0.1207], ["Rb", "6c", 0, 0, 0.3707], ["Tl", "3a", 0, 0, 0], ["Tl", "3b", 0, 0, 0.5], ["Ni", "6c", 0, 0, 0.2442], ["F", "18f", 0.0129, 0.4847, 0.8711], ["F", "18f", 0.0333, 0.4817, 0.3877]], "relaxed_in": "r²SCAN+U (U = 2.4 eV on Ni)", "starting_structure": "a calculated one from the Open Quantum Materials Database"}, "values": {"electron_mass_mₑ": 1.1, "electron_masses_by_direction_mₑ": {"in the ab plane": 0.9, "along c": 1.9}, "electron_density_of_states_mass_mₑ": 1.0, "effective_density_of_conduction_states_at_300_K_per_cm3": 2.5e+19, "distance_to_the_next_conduction_band_of_its_spin_eV": 0.0, "hole_mass_mₑ": 2.1, "hole_masses_by_direction_mₑ": {"in the ab plane": 1.4, "along c": "over 50"}, "hole_density_of_states_mass_mₑ": 3.2, "effective_density_of_valence_states_at_300_K_per_cm3": 1.4e+20, "distance_to_the_next_valence_band_of_its_spin_eV": 0.55}, "ground_state": {"method": "r²SCAN+U", "program": "dft", "energy_above_hull_meV_per_atom": 56, "magnetic_order": "antiferromagnetic"}, "notes_on_the_results": {"notes": ["Holes: 1.42 mₑ in the ab plane and over 100000 along c, with a harmonic mean of 2.12. Their density-of-states mass, with all bands and valleys, is 3.18 mₑ. At the edge's own wavevector, the next band of its spin lies 0.64 eV lower. Among the states within 0.1 eV of the edge, that vertical distance falls to about 0.55 eV.", "The gap of these bands, 0.84 eV, is well under HSE06's, 1.60, but HSE06 can overstate the gaps of such compounds, so either may be the nearer.", "The magnetic cell is twice as large as the crystal's primitive cell. That folds the bands, so the next band can be the same one, brought from another wavevector.", "The remaining notes are on the crystal's structure and ground state.", "The crystal's relaxation began in space group I4/m with 10 atoms in the primitive cell, and didn't keep that symmetry.", "Against the structure on which the magnetic orders were first compared, the lowest one's relaxation strains the crystal by up to 2.5% and shifts atoms by up to 0.36 Å."]}, "run_times": {"this_property": ["r²SCAN+U single point with band energies, 9 runs (40 atoms, 60 k-points, spin-polarised): from 26 s (bands at 7 k-points) to 4.5 min (bands at 268 k-points) on 16 vCPUs, summing to 20 min.", "BoltzTraP2, band interpolation and Boltzmann transport (40 atoms, 6 bands, 565 irreducible k-points): 21 s on 4 vCPUs (AMD EPYC).", "Together these used 5.3 vCPU-hours."]}}